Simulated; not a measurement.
{"material": "amorphous Si₅₁Ti₂₅La₁₈Zr₆ oxide", "nominal_atomic_percent": {"La": 6.19, "O": 65.64, "Si": 17.53, "Ti": 8.59, "Zr": 2.06}, "how_its_cells_were_made": "The learned potential PET-MAD-S 1.6 cooled 6 melts of about 98 atoms (starting temperature 3600 to 4200 K) at 79 to 92 K/ps, with its pressure corrected to DFT's, to 45% of their starting temperature, and then to 300 K in a few ps. VASP, in r²SCAN+rVV10 without spin, then relaxed each glass's atoms and volume at 0 K. Springs kept the hot anions from pairing. So fast a quench leaves more disorder than a real glass has, and the composition may really crystallise or unmix.", "cell": "Number 3 of 6. One cell's values scatter about the glass's.", "atoms_in_the_cell": {"La": 6, "O": 65, "Si": 17, "Ti": 9, "Zr": 2}, "structure": {"method": "A learned potential's quench, last relaxed in r²SCAN+rVV10 by our DFT code.", "cubic_cell_side_angstrom": 10.839, "positions_angstrom": {"La": [[4.08, 3.33, 1.51], [3.35, 10.79, 6.79], [8.42, 3.6, 10.08], [7.83, 9.46, 7.36], [7.3, 8.48, 0.49], [8.48, 3.4, 3.83]], "O": [[6.72, 10.65, 3.88], [3.47, 5.62, 2.25], [10.79, 5.64, 6.26], [0.23, 6.55, 10.14], [8.97, 6.5, 4.6], [5.28, 1.65, 7.17], [1.92, 4.63, 4.18], [8.79, 1.15, 2.98], [6.6, 3.12, 8.49], [4.02, 0.91, 9.01], [0.05, 4.1, 0.05], [5.88, 6.75, 7.24], [9.13, 10.17, 4.94], [2.83, 0.12, 2.49], [4.52, 4.62, 6.38], [7.97, 0.88, 7.11], [1.56, 0.73, 8.53], [10.73, 3.27, 5.12], [8.42, 3.7, 6.31], [4.41, 6.78, 9.6], [3.39, 8.67, 8.23], [1.74, 3.37, 1.97], [5.48, 9.4, 6.54], [2.23, 3.34, 6.45], [8.62, 9.59, 2.28], [5.74, 1.53, 2.02], [9.61, 4.84, 8.48], [5.32, 10.3, 0.56], [0.7, 10.2, 3.87], [2.5, 5.66, 7.87], [9.81, 1.88, 0.19], [10.71, 8.29, 5.62], [0.8, 5.84, 1.92], [6.77, 2.29, 4.93], [4.09, 2.73, 3.71], [10.46, 2.34, 7.78], [2.57, 10.33, 10.69], [6.51, 5.7, 4.96], [0.8, 8.68, 8.92], [2.72, 7.84, 0.48], [8.13, 6.21, 10.18], [9.93, 10.68, 8.62], [6.39, 8.9, 9.14], [4.18, 6.95, 5.26], [6.29, 4.01, 2.95], [5.6, 2.06, 10.41], [7.67, 0.44, 0.37], [9.05, 8.53, 9.52], [2.34, 2.12, 10.66], [8.97, 7.27, 7.23], [2.44, 5.43, 10.66], [0.42, 1.1, 2.05], [2.58, 9.06, 5.56], [4.16, 8.75, 3.5], [3.91, 3.46, 8.61], [4.51, 0.25, 4.78], [1.76, 1.75, 4.36], [1.98, 7.19, 3.74], [0.38, 0.05, 6.38], [7.0, 8.27, 4.62], [7.26, 6.51, 2.56], [5.69, 5.21, 0.71], [10.44, 9.99, 0.28], [5.14, 7.86, 1.24], [8.24, 4.33, 1.43]], "Si": [[10.73, 9.85, 5.2], [3.25, 4.32, 7.37], [0.9, 5.45, 0.34], [5.26, 5.98, 5.96], [9.89, 6.91, 5.92], [6.83, 5.04, 1.86], [2.62, 0.79, 9.79], [1.52, 3.26, 4.95], [8.3, 10.52, 3.56], [2.02, 5.73, 3.01], [1.49, 0.62, 3.2], [3.12, 7.97, 4.55], [10.41, 9.43, 9.61], [0.09, 0.82, 7.8], [7.42, 6.8, 4.18], [6.11, 0.86, 0.59], [5.09, 2.29, 8.72]], "Ti": [[5.07, 7.98, 8.34], [0.82, 2.54, 0.79], [4.14, 6.51, 0.63], [5.38, 1.63, 3.89], [7.04, 2.3, 6.79], [9.49, 0.44, 1.2], [9.41, 6.59, 9.09], [5.48, 9.48, 4.71], [10.09, 3.96, 6.84]], "Zr": [[2.25, 7.21, 9.23], [3.62, 9.46, 1.33]]}}, "density": {"method": "The volume that VASP's r²SCAN+rVV10 gave after the learned potential's quench.", "known_error": "It was 4% from the measured density (root mean square) in 45 oxide glasses and dense films.", "g_per_cm3": 3.86}, "thermal_conductivity": {"method": "Calculated by the harmonic theory of Allen and Feldman, in r²SCAN+rVV10 without spin, by our plane-wave PAW DFT code. That relaxed the cell's atoms again at its volume, to 0.003 eV/Å, and found its force constants by perturbation theory, at 500 eV and Γ. They were interpolated to 4×4×4 wavevectors, with the long-ranged forces of the Born charges. A mode's diffusivity sums its couplings to the others by the heat flux, and we gave that sum's delta function a Gaussian's standard deviation of 1.3 meV, which is four spacings of the lower half of the modes. The modes have Bose–Einstein statistics, and the structure is frozen at every temperature. Anharmonicity, the long free paths of sound waves, any electrons' heat and a film's interfaces are left out.", "known_error": "It usually reads low, and it failed its check on films. For about 55 bulk oxide glasses at room temperature, it gave a median 0.8 of the measured value, and 0.65 to 1.1 for eight in ten. About a quarter of those were measured as diffusivities, which we multiplied by our own heat capacities. For 19 oxide and nitride films the median was 0.8 too, but that range was 0.5 to 1.6, and it predicted the changes between one laboratory's films no better than assuming none. In–Zn and In–Ga–Zn oxides read 0.45 to 0.75, and no oxide of Hf or Zr could be checked. Other temperatures are nearly unchecked, and the cold values can be much lower still, as Si₃N₄'s was at 100 K.", "at_300_k_w_per_m_k": 0.837, "along_x_y_and_z_at_300_k_w_per_m_k": [0.784, 0.848, 0.88], "by_temperature_w_per_m_k": {"100 K": 0.398, "150 K": 0.567, "200 K": 0.687, "250 K": 0.774, "300 K": 0.837, "400 K": 0.922, "500 K": 0.973, "600 K": 1.01}}, "dielectric_response": {"method": "Perturbation theory in r²SCAN+rVV10 by our DFT code, on a shifted 2×2×2 mesh, with the ions' part from the harmonic modes at Γ. One soft mode can dominate that part in a cell.", "known_error": "These weren't themselves checked against measurements. In 356 oxide cells both constants were a median 2% above those of a method in VASP, whose static constant erred by about 25% against measured oxides. That one was 1.6 to 1.8 times too high for five of nine films with much La or Zr, and only 0.4 to 0.6 of the four highest measured constants, those of Nb₂O₅, SrTa₂O₆, LaLuO₃ and a bismuth borate.", "electronic_dielectric_constant": 3.44, "static_dielectric_constant": 12.1, "mean_born_charges_e": {"La": 4.17, "O": -2.06, "Si": 3.55, "Ti": 4.34, "Zr": 4.72}}, "run_times": ["r²SCAN+rVV10 relaxation, perturbation theory with a field and Allen–Feldman sums in our DFT code (99 atoms): 467 s on 16 vCPUs (AMD EPYC)."]}